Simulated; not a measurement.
{"formula": "SrCaMg2F8", "space_group": "I-4", "property": "point defect", "of": {"defect": "interstitial H"}, "method": {"name": "r²SCAN supercell at one k-point, searched from several starting structures in PBEsol, corrected for its size, and set against HSE06's band edges", "program": "VASP 6.6.1, with our DFT code for the band edges and the permittivity, and pydefect 0.10.1 for the correction"}, "notes": ["Charges from +1 to −1 were calculated, in a supercell of 60 atoms whose images lie 10.1 Å apart. There, at one mean-value k-point, away from Γ, VASP relaxed twelve defect structures with PBEsol, and then, with r²SCAN, the best at each charge that the defect held. A relaxation stops, often at its first step in the second functional, once it is predicted to gain under 4 meV more in the first or 8 meV in the second, and that gain is counted. One that runs out of steps may have up to 50 meV left. The size correction (after Kumagai and Oba) uses a static permittivity of 10.6 to 13.9 by axis.", "Only its likeliest places were calculated, so a lower one may have been missed. Only the nearest neighbours are listed, so longer bonds may be left out.", "The remaining notes are on the crystal's structure and ground state.", "The gap of a halide in r²SCAN is typically 25 to 35% too narrow, by our tests."], "caution": "Some of these results are doubtful; see the notes after them.", "structure": {"cell": {"a": 5.33, "c": 11.206}, "sites": [["Sr", "2a", 0, 0, 0], ["Ca", "2c", 0, 0.5, 0.25], ["Mg", "2b", 0, 0, 0.5], ["Mg", "2d", 0, 0.5, 0.75], ["F", "8g", 0.165, 0.252, 0.4089], ["F", "8g", 0.1827, 0.749, 0.8346]], "relaxed_in": "r²SCAN", "starting_structure": "a calculated one from the Alexandria database"}, "values": {"stable_charges": null, "transition_levels": null, "formation_energy_with_fermi_level_at_valence_band_top_eV": null, "formation_energy_with_fermi_level_in_mid_gap_eV": null}, "ground_state": {"method": "r²SCAN", "program": "our DFT code", "energy_above_hull_meV_per_atom": 67, "magnetic_order": "none"}, "notes_on_the_results": {"notes": ["The band edges are HSE06's, by our DFT code, 9.2 eV apart. Aligned by the mean electrostatic potential, HSE06's valence-band top lies 1.07 eV below r²SCAN's, and its conduction-band bottom 0.33 eV above r²SCAN's, whose gap is 7.75 eV with the supercell's settings. Unless it is said below, a deep level stays put while those edges move, so its depth changes by that edge's shift.", "The defect's levels aren't settled, since at a charge of +1 the whole cell rearranged. Started from the same rearrangement, the perfect supercell gains nothing that matters in PBEsol, so the rearrangement is the defect's own, and reaches too far for this cell.", "The study goes on without counting those runs of the defect, so none of the numbers below is settled. As the Fermi level rises through the gap, the defect's charge goes from +1 to −1. (+1/−1) lies 5.92 eV above the valence-band top and 3.23 eV below the conduction-band bottom. It takes more than one electron at once (negative U), and there the charge 0 lies 1.16 eV higher. A missing state could only deepen the acceptor level.", "At a charge of +1, it has 2 F at 1.14 Å, and one F atom has moved 0.8 Å towards it. At a charge of −1, it has 2 Mg at 1.93 to 2.00 Å and 2 Sr at 2.75 to 2.80 Å, and 3 F atoms have moved 0.6 to 0.8 Å away from it.", "Formation energy, not settled: 0.78 eV with the Fermi level in mid-gap (−3.80 eV at the valence-band top and −1.12 eV at the conduction-band bottom), under the conditions of growth that favour the defect most, with a chemical potential, counted from the element at 0 K, of −0.71 eV for H, in equilibrium with H₂ gas at 1000 K and 1 bar. Steam and other gaseous compounds are counted only as solids at 0 K, so in a crystal that hydrogen reduces easily the true energy is higher. Where the energy is below zero, the defect would form until it had moved the Fermi level. From H₂ gas at 1000 K and 1 bar, whatever else that would form, H⁺ costs −3.80 eV with the Fermi level at the valence-band top.", "At a charge of +1 at least one starting structure didn't settle, or rearranged the whole cell, and is left out.", "These further numbers aren't settled. Another state at a charge of +1 isn't counted, since the whole cell rearranged. If it is counted, then by r²SCAN's own states, at +1, 0 and −1, (+1/−1) lies 3.10 eV below the conduction-band bottom. The formation energy in mid-gap is then 0.50 eV, under the conditions of growth that favour the defect most. From H₂ gas at 1000 K and 1 bar, the state at a charge of +1 in which the whole cell rearranged costs −4.07 eV with the Fermi level at the valence-band top."], "on_the_method": {"known_error": "This sort of defect wasn't checked systematically, but donors' levels deeper than 0.1 eV were 0.4 eV from measured ones on average, and anion vacancies' 0.6 eV; formation energies were 0.5 eV off for Schottky and Frenkel pairs, nearly all in halides, and a like calculation of neutral oxygen vacancies was 0.8 eV off."}}, "run_times": {"this_property": ["Our DFT code, r²SCAN single point (12 atoms, 75 k-points): 9 s on 4 vCPUs (Intel Xeon).", "Our DFT code, HSE06 single point with band energies (12 atoms, 32 k-points, bands at 1 k-point): 19 s on 16 vCPUs (AMD EPYC).", "Our DFT code, r²SCAN single point with band energies (12 atoms, 128 k-points, bands at 4 k-points): 15 s on 4 vCPUs (Intel Xeon).", "Our DFT code, r²SCAN DFPT Γ-point phonons, permittivity and Born charges with their ground state (12 atoms, 75 k-points, further k-points of its own for the field's response): 37 s on 16 vCPUs (Intel Xeon).", "pydefect, finite-size charge corrections, 13 runs: 1 to 3 s each on 4 vCPUs (AMD EPYC), summing to 28 s.", "Its runs, timed or not, include those on the perfect crystal, and any on an element, but not those behind its hull of competing phases."]}}